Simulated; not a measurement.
{"formula": "Ba2SrSeO6", "space_group": "Fm-3m", "property": "point defect", "of": {"defect": "Cl on O's site"}, "method": {"name": "r²SCAN supercell at one k-point, searched from several starting structures in PBEsol, corrected for its size, and set against HSE06's band edges", "program": "VASP 6.6.1, with our DFT code for the band edges and the permittivity, and pydefect 0.10.1 for the correction"}, "notes": ["Charges from +1 to −1 were calculated, in a supercell of 60 atoms whose images lie 10.3 Å apart. There, at one mean-value k-point, away from Γ, VASP relaxed eight defect structures with PBEsol, and then, with r²SCAN, the best at each charge that the defect held. A relaxation stops, often at its first step in the second functional, once it is predicted to gain under 4 meV more in the first or 8 meV in the second, and that gain is counted. One that runs out of steps may have up to 50 meV left. The size correction (after Kumagai and Oba) uses a static permittivity of 16.8.", "Only the nearest neighbours are listed, so longer bonds may be left out.", "The remaining notes are on the crystal's structure and ground state.", "The gap in r²SCAN is typically 20 to 30% too narrow, by our tests."], "caution": "Some of these results are doubtful; see the notes after them.", "structure": {"cell": {"a": 8.379}, "sites": [["Ba", "8c", 0.25, 0.25, 0.25], ["Sr", "4a", 0, 0, 0], ["Se", "4b", 0.5, 0.5, 0.5], ["O", "24e", 0.2838, 0, 0]], "relaxed_in": "r²SCAN", "starting_structure": "a calculated one from the Materials Project"}, "values": {"stable_charges": null, "transition_levels": null, "formation_energy_with_fermi_level_at_valence_band_top_eV": null, "formation_energy_with_fermi_level_in_mid_gap_eV": null}, "ground_state": {"method": "r²SCAN", "program": "our DFT code", "energy_above_hull_meV_per_atom": 0, "magnetic_order": "none"}, "notes_on_the_results": {"notes": ["The band edges are HSE06's, by our DFT code, 4.6 eV apart. Aligned by the mean electrostatic potential, HSE06's valence-band top lies 0.82 eV below r²SCAN's, and its conduction-band bottom 0.38 eV above r²SCAN's, whose gap is 3.37 eV with the supercell's settings. Unless it is said below, a deep level stays put while those edges move, so its depth changes by that edge's shift.", "The defect's levels aren't settled, since at a charge of −1 a run didn't finish or didn't settle.", "The study goes on without counting those runs of the defect, so none of the numbers below is settled. As the Fermi level rises through the gap, the defect's charge goes from +1 to 0, then −1. (+1/0) lies 3.03 eV above the valence-band top and 1.54 eV below the conduction-band bottom. (0/−1) lies 3.31 eV above the valence-band top and 1.26 eV below the conduction-band bottom. A missing state could only deepen the donor level.", "At a charge of +1, it has 1 Se at 2.37 Å, 1 Sr at 2.52 Å, 4 O at 2.80 Å and 4 Ba at 3.07 to 3.11 Å, where O had 1 Se at 1.81 Å, 1 Sr at 2.38 Å, 4 O at 2.56 Å and 4 Ba at 2.98 Å. At a charge of 0, with one unpaired electron and 86% of the atoms' spin on one Se and four O, it has 1 Se at 2.41 Å, 1 Sr at 2.52 Å and 4 Ba at 2.92 to 3.20 Å, where O had 1 Se at 1.81 Å, 1 Sr at 2.38 Å and 4 Ba at 2.98 Å, and lies 0.4 Å off the site. At a charge of −1, it has 1 Se at 2.49 Å, 1 Sr at 2.52 Å and 4 Ba at 2.87 to 3.22 Å, where O had 1 Se at 1.81 Å, 1 Sr at 2.38 Å and 4 Ba at 2.98 Å, and lies 0.5 Å off the site.", "Formation energy, not settled: 3.72 eV with the Fermi level in mid-gap (1.44 eV at the valence-band top and 3.21 eV at the conduction-band bottom), under the conditions of growth that favour the defect most, with chemical potentials, counted from the elements at 0 K, of −2.15 eV for Cl and −1.10 eV for O, in equilibrium with O₂ gas at 1000 K and 1 bar, solid SrO from the Materials Project, solid Ba₄OCl₆ from the Materials Project and solid BaSeO₃ from the Materials Project.", "At a charge of 0 the defect can capture a hole from the valence-band top, which frees 3.03 eV. Its luminescence isn't settled, since its levels aren't, so these numbers are only for information. The atoms then move, by 4.7 amu^½ Å in mass-weighted distance, and give 1.23 eV to phonons, so the emission peaks at 1.80 eV. Of that relaxation, 0.33 eV is the correction for the cell's size, mostly for the ions' polarisation beyond it. The motion and its forces are only those within the cell. By the forces that set off that motion, the phonons' mean energy is 66 meV, and so the Huang–Rhys factor is 19. That makes the band 0.67 eV wide at half its height in the cold, and 0.73 eV at 300 K. The two states' parabolas cross 0.65 eV up, which is the classical barrier to capture without light. Any error in HSE06's gap passes into these energies.", "At a charge of −1 at least one starting structure didn't settle, or rearranged the whole cell, and is left out."], "on_the_method": {"known_error": "Twenty donors' levels were 0.15 eV from measured ones on average, but the seven deeper than 0.1 eV were 0.4 off and the worst 1.4; formation energies were 0.5 eV off for Schottky and Frenkel pairs, nearly all in halides, and a like calculation of neutral oxygen vacancies was 0.8 eV off."}}, "run_times": {"this_property": ["Our DFT code, r²SCAN single point (10 atoms, 4×4×4 k-mesh): 4 s on 4 vCPUs (AMD EPYC 9R45).", "Our DFT code, HSE06 single point with band energies (10 atoms, 4×4×4 k-mesh, bands at 1 k-point): 20 s on 16 vCPUs (Intel Xeon).", "Our DFT code, r²SCAN single point with band energies (10 atoms, 5×5×5 k-mesh, bands at 4 k-points): 9 s on 4 vCPUs (Intel Xeon).", "Our DFT code, r²SCAN DFPT Γ-point phonons, permittivity and Born charges with their ground state (10 atoms, 4×4×4 k-mesh, further k-points of its own for the field's response): 54 s on 4 vCPUs (Intel Xeon Platinum 8488C).", "pydefect, finite-size charge corrections, 8 runs: 1 to 2 s each on 4 vCPUs (AMD EPYC), summing to 14 s.", "Its runs, timed or not, include those on the perfect crystal, and any on an element, but not those behind its hull of competing phases."]}}